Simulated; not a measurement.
{"formula": "Ca2SnTe3", "space_group": "Immm", "property": "refractive index and optical absorption", "method": {"name": "r²SCAN+rVV10 by independent particles, moved to HSE06's gap, without excitons, local fields, phonons or spin–orbit coupling", "program": "dft", "known_error": "In our tests on 54 crystals with direct gaps over 1.2 eV, it missed the refractive index measured below the gap by 3% on average, while Abbe numbers were about a quarter too high, and absorption near the edge was often only half the measured."}, "notes": ["If p, d or f levels of Te form a band edge, spin–orbit coupling mixes them, which can shrink the spread between polarisations.", "The onsets share the error of HSE06's gap. In our tests on 150 semiconductors to which it gave 1 to 4 eV, HSE06 missed the measured gap by 0.3 eV on average, and was up to about 1 eV too narrow in ionic ones.", "Coordinates of k are in the reciprocal axes of the conventional cell.", "The remaining notes are on the crystal's structure and ground state.", "The gap in r²SCAN+rVV10 is typically 20 to 30% too narrow, by our tests."], "caution": "Some of these results are doubtful; see the notes after them.", "structure": {"cell": {"a": 4.493, "b": 6.347, "c": 13.545}, "sites": [["Ca", "4i", 0, 0, 0.3342], ["Sn", "2a", 0, 0, 0], ["Te", "2d", 0.5, 0, 0.5], ["Te", "4j", 0.5, 0, 0.1673]], "relaxed_in": "r²SCAN+rVV10", "starting_structure": "a calculated one from the Alexandria database"}, "values": {"refractive_index_at_long_wavelengths": 3.24, "electronic_permittivity": 10.6, "refractive_index_at_589_nm": 2.97, "refractive_index_at_589_nm_by_polarisation": {"along a": 3.48, "along b": 2.01, "along c": 3.41}, "birefringence_at_long_wavelengths": 0.74, "birefringence_at_589_nm": 1.471, "abbe_number": null, "onset_of_direct_absorption_at_1_per_μm_eV": 1.62, "onset_above_band_gap_eV": 0.07, "onset_of_direct_absorption_at_10_per_μm_eV": 1.66, "direct_absorption_at_589_nm_per_μm": 26, "efficiency_of_an_ideal_solar_cell_0.5_μm_thick_by_direct_absorption_percent": 28.6}, "ground_state": {"method": "r²SCAN+rVV10", "program": "dft", "energy_above_hull_meV_per_atom": 27, "magnetic_order": "none"}, "notes_on_the_results": {"notes": ["Every transition is moved up by 0.23 eV, which makes the least direct gap 1.62 eV, as in HSE06. The band gap in HSE06 is 1.55 eV, and without phonons nothing is absorbed between the two.", "The transition across r²SCAN+rVV10's least direct gap, at the zone-boundary point k = (0.5, 0.5, 0), is allowed: its Kane energy 2|p|²/m is 8.53 eV, as a mean over polarisations (0.31 along a, 25 along b and 0.00 along c).", "Some polarisation reaches 1 per μm at 1.62 eV, and at 1.75 eV all of them do, a spread of 0.13 eV. By axis, it is first reached at 1.75 eV along a, 1.62 eV along b and 1.71 eV along c.", "Up to 9 eV, the mean ε₂, smoothed, has peaks of 15 at 1.8 eV and 17 at 4.0 eV.", "Light of 589 nm lies above the direct gap, so the index there is the real part of a complex one, which we haven't tested and which can change fast with the wavelength. The mean index doesn't rise from 656 nm to 486, where it is 3.51 and 3.17, so it has no Abbe number.", "The mean indices, the absorption, its onsets and the efficiency are from n and k averaged over the three principal polarisations, whose permittivities are the eigenvalues of the complex tensor. The electronic permittivity is the mean of those eigenvalues in the static limit, and so needn't be the mean index squared. At 589 nm the three polarisations have indices of 2.01, 3.41 and 3.48, and coefficients 4πk/λ of 76, 0.83 and 0.92 per μm. Where the polarisations differ much, a real film or powder can be far from their mean, depending on its grains' size and orientation. Strong transitions at lower photon energies push at least one polarisation's ε₁ near or below zero there. Local fields and those transitions' lifetimes would move and weaken that resonance, so the values at this wavelength are only rough.", "Sunlight (AM1.5G) offers 27.1 mA/cm² above the band gap of 1.55 eV, of which a film 500 nm thick on a mirror, with no reflection at its front, absorbs 24.7 by direct transitions. With only the radiative loss of a perfect absorber with that gap, a film's efficiency would be 28.6%.", "Spin–orbit coupling, which is left out, narrows the least direct gap by 0.05 eV, and may move the onsets by as much."]}, "run_times": {"this_property": ["HSE06 single point with band energies (6 atoms, 72 k-points, bands at 5 k-points): 23 s on 16 vCPUs (AMD EPYC).", "r²SCAN+rVV10 single point with independent-particle optics, 2 runs (6 atoms, 96 k-points): 16 s (1 k-point for the optics, 21 empty bands) and 5.8 min (44 empty bands) on 4 vCPUs (AMD EPYC).", "Together these used 30 vCPU-minutes."]}}